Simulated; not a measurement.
{"property": "binding energies and charge levels of a defect pair", "host": "wurtzite ZnO", "formula": "ZnO", "space_group": "P6_3mc", "defect": "Si on a site of Zn next to an interstitial H", "symbol": "Si_Zn–H_i", "method": "The defects' values and the gaps are calculated by DFT, and not measured. The main ones are the hybrid HSE06's, with PBE0's and r²SCAN's beside them where those were obtained. The program is the DFT code, a plane-wave PAW code, at 420 eV, with one mean-value k-point in each supercell. In every functional the cell is held at r²SCAN's lattice, and the host's sites and the distances between them are r²SCAN's. At each charge r²SCAN relaxed many starts in the small cell (sites, bonds made or broken, spins and random moves), and the best of those in the main cell. HSE06 then relaxed the best few at the charges that might be stable, with further starts where a carrier might settle on one atom. PBE0, whose gap is wider, relaxed HSE06's lowest states again. Charged cells have Kumagai and Oba's correction (Phys. Rev. B 89, 195205), by our own code, with the static permittivity. Band edges are the perfect crystal's in the same functional, a hybrid's from a coarse mesh plus r²SCAN's change to a fine one, and they aren't shifted to the measured gap. As a check of the size, r²SCAN's lowest structures were relaxed again in the large cell. There is no spin–orbit coupling, dispersion term or vibrational energy. Each run's spin is collinear and fixed. Open shells with no net spin were tried only on dangling bonds in a covalent crystal, or where some moments had turned over by themselves. Holes on separate anions were mostly tried only with parallel spins, so their net spin is undecided.", "known_error": "Against 60 measured levels of pairs, most of them in Si and none a deep one in an oxide, this method's HSE06 missed by 0.09 eV on average and by at most 0.42, so close levels or spins may be in the wrong order, and 14 of the 60 came out metastable or at or beyond a band's edge. Against 18 measured binding energies HSE06 missed by 0.21 eV on average and by at most 0.74, nearly always binding too strongly. Other functionals' values weren't checked against measurements. Levels in wide-gap oxides and nitrides are probably less sure, since they move with the share of exact exchange. The large cell moved about 95% of r²SCAN's levels and bindings by 0.09 eV or less, though it tends to move a layered host's further. Searching 61 defects again, with three times the random moves, found a lower state in HSE06 for 5 of them, by 0.2 to 0.5 eV, and at 7 of 183 stable charges.", "definitions": "The two parts are nearest neighbours of their kinds of site, and an interstitial lies beside its partner or on an atom beside it. A binding energy is the separate parts' energy less the pair's, so it's positive where they attract. At a fixed charge the parts share it in the cheapest way that their counted states allow, which may leave a hole (h⁺) or an electron (e⁻) to the crystal. At a given Fermi level each has its own stable charge, and electrons come and go at that level. A neutral defect is the lowest of its neutral state and its charged ones with their carriers given to the crystal, at the band's edge or self-trapped. Each charge has the lowest sites, shape and spin that were found for it, so a level may join states on unlike sites. Levels are thermodynamic. Stable charges, structures and unlabelled values are HSE06's. A level at or just beyond an edge is of a localised state, and may lie inside the real gap, above all where HSE06's is too narrow. Another functional's values are for the same charges, from its own valence band, and may lie outside its own gap. They're left out where no such state was obtained in it, or its lowest isn't counted. A state isn't counted if a carrier has over 30% of its weight spread on the far half of the atoms, so shallow, hydrogen-like levels are missing, and such a donor or acceptor shows as charged across the gap. Nor is one in which the host breaks down at an extreme charge, by joining its anions with more holes than the parts bring or by further atoms leaving their sites, though most that have a milder charge's shape do count, as do most pairs with v_O at +2. Such states weren't searched in full. A state's energy is its cell's less the perfect cell's, with its electrons exchanged at the valence band's top and no reservoir for its atoms. Its nearest atoms are in Å from its middle. An atom's moment is the spin in its share of the cell, which can be a neighbour's dangling bond's. A small v is a vacancy.", "notes_with_values_in_HSE06_unless_they_name_another_method": [], "band_gap_eV": {"HSE06": 2.53, "PBE0": 3.21, "r2SCAN": 1.24}, "binding_energies": {"at_fixed_charge": [{"reaction": "Si_Zn(+2) + H_i(+1) → Si_Zn–H_i(+3)", "binding_eV": {"HSE06": -0.93, "PBE0": -0.92, "r2SCAN": -0.87, "r2SCAN_in_the_large_cell": -0.85}}, {"reaction": "Si_Zn(+2) + H_i(+1) + 2 e⁻ → Si_Zn–H_i(+1)", "binding_eV": {"HSE06": -0.43}}], "by_fermi_level_in_HSE06": [{"fermi_level": "the valence band's top", "reaction": "Si_Zn(+2) + H_i(+1) → Si_Zn–H_i(+3)", "binding_eV": {"HSE06": -0.93}}, {"fermi_level": "mid-gap", "reaction": "Si_Zn(+2) + H_i(+1) → Si_Zn–H_i(+3)", "binding_eV": {"HSE06": -0.93}}, {"fermi_level": "the conduction band's bottom", "reaction": "Si_Zn(+2) + H_i(+1) + 2 e⁻ → Si_Zn–H_i(+1)", "binding_eV": {"HSE06": -0.43}}], "between_neutral_defects_in_HSE06": {"binding_eV": {"HSE06": -0.43}, "with_their_carriers_in_the_crystal": ["Si_Zn–H_i(+1)", "Si_Zn(+2)", "H_i(+1)"]}}, "stable_charges_in_HSE06": [3, 1], "charge_transition_levels": [{"transition": "(+3/+1)", "above_valence_band_eV": {"HSE06": 2.28, "PBE0": 2.65, "r2SCAN": 1.32, "r2SCAN_in_the_large_cell": 1.31}, "below_conduction_band_in_HSE06_eV": 0.25}], "levels_of_metastable_charges_between": [{"transition": "(+2/+1)", "above_valence_band_eV": {"HSE06": 1.1}, "below_conduction_band_in_HSE06_eV": 1.44}], "parts_alone": {"Si_Zn": {"stable_charges_in_HSE06": [2], "charge_transition_levels": []}, "H_i": {"stable_charges_in_HSE06": [1], "charge_transition_levels": []}}, "states": [{"method": "HSE06", "charge": 3, "stable_for_fermi_levels_eV": [0.0, 2.28], "net_spin_μB": 0, "structure": "One Si lies on a 4-fold site of Zn, with 4 O at 1.65 to 1.66 Å. One H lies between the sites, with 1 O at 0.97 Å. Those two atoms are 2.70 Å apart. Of the host's other atoms, these have drawn apart: O–Zn from 1.97 to 2.72 Å.", "energy_eV": {"HSE06": 2659.027}, "of_which_Kumagai_Oba_correction_eV": 1.57, "nearest_atoms": ["Si -1.06 -0.61 0.58", "H 1.06 0.61 -0.58", "O 1.83 1.06 -0.21", "O -2.41 -1.39 0.04", "O -1.05 -0.60 2.24", "O -1.05 0.96 0.03", "O 0.31 -1.38 0.03", "Zn 2.26 -0.73 0.67", "Zn 0.50 2.31 0.67", "Zn 2.24 1.30 -2.31", "O 2.17 -0.62 -2.66", "O 0.55 2.19 -2.66", "Zn 0.55 -1.55 -2.15", "Zn -1.07 1.26 -2.14"], "next_state_found": {"method": "HSE06", "higher_by_eV": {"HSE06": 0.08}, "net_spin_μB": 0, "structure": "One Si lies on a 4-fold site of Zn, with 4 O at 1.64 to 1.66 Å. One H lies between the sites, with 1 O at 0.99 Å. Those two atoms are 2.22 Å apart. Of the host's other atoms, these have drawn together: Zn–O from 3.23 to 2.19 Å. Of the host's other atoms, these have drawn apart: O–Zn from 1.98 to 2.88 Å and Zn–O from 1.98 to 3.14 Å."}}, {"method": "HSE06", "charge": 2, "stable_for_fermi_levels_eV": null, "net_spin_μB": 1, "structure": "One Si lies on a 4-fold site of Zn, with 4 O at 1.66 to 1.67 Å. One H lies between the sites, with 2 Zn at 1.96 Å, 4 O at 2.07 to 2.31 Å and 1 Si at 2.34 Å. Those two atoms are 2.34 Å apart. Its largest moments, in μB, are 0.56 on H, 0.10 on O and 0.10 on O.", "energy_eV": {"HSE06": 2662.492}, "of_which_Kumagai_Oba_correction_eV": 0.724}, {"method": "HSE06", "charge": 1, "stable_for_fermi_levels_eV": [2.28, 2.53], "net_spin_μB": 0, "structure": "One Si lies on a 4-fold site of Zn, with 1 H at 1.63 Å and 4 O at 1.70 to 1.77 Å. One H lies between the sites, with 1 Si at 1.63 Å, 2 Zn at 1.94 Å and 3 O at 2.17 to 2.21 Å. Those two atoms are 1.63 Å apart.", "energy_eV": {"HSE06": 2663.588}, "of_which_Kumagai_Oba_correction_eV": 0.187, "nearest_atoms": ["Si -0.66 -0.38 -0.27", "H 0.66 0.38 0.27", "O -1.00 1.13 -0.99", "O 0.48 -1.43 -0.99", "O -0.93 -0.54 1.41", "O -2.12 -1.22 -0.82", "Zn 0.81 2.23 -0.30", "Zn 2.34 -0.41 -0.29", "O 2.42 -0.50 1.69", "O 0.77 2.35 1.69", "O 2.45 1.42 -1.02", "Zn 0.80 -1.42 2.26", "Zn -0.83 1.40 2.26"], "next_state_found": {"method": "HSE06", "higher_by_eV": {"HSE06": 0.08}, "net_spin_μB": 0, "structure": "One H lies between the sites, with 3 Zn at 1.80 to 1.95 Å. One Si lies on a 4-fold site of Zn, with 4 O at 1.65 to 1.67 Å. Those two atoms are 2.77 Å apart."}}], "search": {"charges_tried": [-1, 0, 1, 2, 3], "r2SCAN_relaxations_in_the_small_cell": 270, "r2SCAN_relaxations_in_the_main_cell": 21, "HSE06_relaxations": 9}, "host_crystal": {"lattice": "relaxed in r²SCAN", "primitive_cell_Å": ["3.2351 0.0000 0.0000", "-1.6176 2.8017 0.0000", "0.0000 0.0000 5.2112"], "atoms_Å": ["Zn 0.0000 1.8678 5.2096", "Zn 1.6176 0.9339 2.6040", "O 0.0000 1.8678 1.9767", "O 1.6176 0.9339 4.5823"], "static_permittivity_in_r2SCAN_xx_yy_zz": [8.8, 8.8, 9.7], "supercells": {"small": {"atoms": 72, "nearest_image_Å": 10}, "main": {"atoms": 140, "nearest_image_Å": 12.4, "matrix": [[2, 4, -1], [1, -3, -1], [-4, -3, -1]], "k_point": [0.23, -0.23, 0.25]}, "large": {"atoms": 280, "nearest_image_Å": 16}}}, "run_times": ["search of many r²SCAN relaxations, four at a time, in the small cell, 9 runs (72 to 73 atoms): 534 to 1,198 s each on 16 vCPUs (AMD EPYC, Intel Xeon).", "r²SCAN relaxation, in the main cell, 22 runs: 40 to 235 s each on 8 vCPUs (AMD EPYC).", "HSE06 band edges, in the primitive cell (4 atoms): 8 s on 32 vCPUs (AMD EPYC).", "r²SCAN band edges, in the primitive cell, 2 runs (4 atoms): 5 to 10 s each on 32 vCPUs (AMD EPYC).", "HSE06 relaxation, in the main cell, 10 runs: 5 to 14 s each on one H100.", "r²SCAN relaxation, in the large cell: 57 s on 32 vCPUs (AMD EPYC).", "r²SCAN relaxation, in the large cell, 2 runs: 5 to 6 s each on one H100.", "PBE0 relaxation, in the main cell, 3 runs: 5 s each on one H100.", "PBE0 band edges, in the primitive cell (4 atoms): 7 s on 32 vCPUs (AMD EPYC)."]}